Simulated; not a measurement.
{"formula": "CsTl2AgTe2", "space_group": "Pmc2_1", "property": "relaxed structure and formation energy", "method": {"name": "r²SCAN+rVV10", "program": "our DFT code"}, "notes": ["A learned potential took the relaxation's first steps, and DFT finished it. No distortion of lower symmetry was looked for, except any that an order of spins or orbitals brings, so the crystal may be unstable against one.", "The values with spin–orbit coupling rest on a further run, with no atom moved. All the others leave it out. In our tests on six compounds, our DFT code and VASP differed by 0.01 eV per atom on average in the coupling's effect on the formation energy.", "The hull is built from a list of measured and predicted phases of these elements, in the same method. Most of those were relaxed by a learned potential and then loosely by DFT, which in a few left the potential's cell as it was.", "In our tests the cohesive energies of 22 transition metals missed by 0.4 eV per atom on average, and a compound carries its elements' errors in proportion.", "Without spin–orbit coupling, which lowers free atoms of Tl, Pb, Bi and Po, the cohesive energy is too high.", "A label such as Tl1 counts that element's sites, in the structure's order.", "The formation energy is relative to bcc Cs, hcp Tl, fcc Ag and trigonal Te.", "Our list of phases has no other structure of this formula, so none was compared.", "r²SCAN+rVV10 puts Cu's and Ag's filled d levels too high, so such a compound's gap is typically 0.6 to 1.1 eV too narrow, and can close.", "With spin–orbit coupling a gap in r²SCAN+rVV10 is usually too narrow, so it needn't be nearer the real one than the gap without."], "structure": {"cell": {"a": 4.835, "b": 11.326, "c": 7.91}, "sites": [["Cs", "2a", 0, 0.0055, 0], ["Tl", "2a", 0, 0.3768, 0.3356], ["Tl", "2b", 0.5, 0.4112, 0.9834], ["Ag", "2b", 0.5, 0.2814, 0.58], ["Te", "2a", 0, 0.2907, 0.7541], ["Te", "2b", 0.5, 0.1929, 0.2493]], "relaxed_in": "r²SCAN+rVV10", "before_relaxation": {"source": "a calculated one from the Alexandria database", "space_group": "Pmc2_1", "cell": {"a": 4.878, "b": 11.52, "c": 8.36}, "sites": [["Cs", "2a", 0, 0.0137, 0], ["Tl", "2a", 0, 0.3753, 0.347], ["Tl", "2b", 0.5, 0.395, 0.9743], ["Ag", "2b", 0.5, 0.267, 0.5783], ["Te", "2a", 0, 0.2868, 0.7427], ["Te", "2b", 0.5, 0.1922, 0.2573]]}}, "values": {"formation_energy_eV_per_atom": -0.515, "energy_above_hull_meV_per_atom": 44, "cohesive_energy_eV_per_atom": 2.79, "band_gap_eV": 1.18, "gap_is_direct": true, "least_direct_gap_eV": 1.18, "density_g_per_cm3": 6.94, "volume_Å3_per_atom": 36.1, "magnetic_order": "none", "formation_energy_with_spin_orbit_eV_per_atom": -0.481, "band_gap_with_spin_orbit_eV": 0.92, "least_direct_gap_with_spin_orbit_eV": 0.94, "dimensions_of_bonding": 3, "is_polar": true, "nearest_neighbours_Å": {"Ag–Te": 2.78, "Tl–Te": 3.25, "Cs–Te": 3.77}, "neighbours": {"Cs": "6 Te (3 at 3.77, 2 at 3.85 and 1 at 3.91 Å) [CsTe₆ octahedron, angles 76 to 104°]", "Tl1": "4 Te (2 at 3.26, 1 at 3.45 and 1 at 3.82 Å), 2 Ag at 3.28 Å and 4 Tl (2 at 3.60 and 2 at 3.71 Å)", "Tl2": "3 Te (1 at 3.25 and 2 at 3.32 Å), 2 Ag at 3.51 and 3.56 Å and 4 Tl (2 at 3.60 and 2 at 3.71 Å)", "Ag": "3 Te (2 at 2.78 and 1 at 2.80 Å) and 4 Tl (2 at 3.28, 1 at 3.51 and 1 at 3.56 Å) [AgTe₃ trigonal plane]", "Te1": "2 Ag at 2.78 Å (121° apart), 4 Tl (2 at 3.32, 1 at 3.45 and 1 at 3.82 Å) and 2 Cs at 3.77 and 3.91 Å", "Te2": "1 Ag at 2.80 Å, 3 Tl (1 at 3.25 and 2 at 3.26 Å) and 4 Cs (2 at 3.77 and 2 at 3.85 Å)"}, "shortest_distances_of_other_pairs_Å": {"Cs–Cs": 3.96}, "lowest_mixture_of_other_formulas": [{"formula": "Tl2Te", "space_group": "C2/c", "share_of_atoms": 0.333, "formation_energy_eV_per_atom": -0.342, "structure_is_from": "the Materials Project"}, {"formula": "CsAg3Te2", "space_group": "C2/m", "share_of_atoms": 0.333, "formation_energy_eV_per_atom": -0.478, "structure_is_from": "the Materials Project"}, {"formula": "CsTlTe", "space_group": "C2/m", "share_of_atoms": 0.333, "formation_energy_eV_per_atom": -0.855, "structure_is_from": "our own calculations"}], "energy_above_that_mixture_meV_per_atom": 44}, "notes_on_the_results": {"notes": ["Through its 4 Te, Tl1 shares edges with 2 Ag, and corners with 10 Tl (Tl–Te–Tl 60 to 114°) and 2 Ag. Through its 3 Te, Tl2 shares an edge with 1 Ag, and corners with 8 Tl (Tl–Te–Tl 60 to 114°) and 3 Ag. Through its 3 Te, Ag shares edges with 3 Tl, and corners with 5 Tl and 2 Ag (Ag–Te–Ag 121°). That count leaves out Cs.", "No moments survive from a start with parallel spins.", "The band gap is direct, at the zone-boundary point k = (0, 0.5, 0). The valence bands are as high at the zone-boundary point k = (0.5, 0.5, 0), to within 0.01 eV. Here k is in the reciprocal axes of the conventional cell."], "on_the_method": {"known_error": "On compounds with a large volume per atom in our tests, it missed measured formation enthalpies by 0.06 eV per atom and volumes by 1.7% on average. Its competing phases and elements may have used any of our builds. Put on one zero, their energies agreed within 0.13 meV per atom in nine of ten, but about one magnetic run in fifty ended in another state."}}, "run_times": {"relaxation_and_ground_state": ["The learned potential PET-MAD, first guess at the structure, which DFT may not use (12 atoms): 24 s on 4 vCPUs (Intel Xeon).", "Our DFT code, r²SCAN+rVV10 single point, 2 runs (12 atoms): 17 s (16 k-points) and 29 s (24 k-points, spin-polarised) on 4 vCPUs (Intel Xeon).", "Our DFT code, r²SCAN+rVV10 relaxation, 2 runs (12 atoms): 7 s (96 k-points, 2 steps) and 21 s (24 k-points, 9 steps) on 16 vCPUs.", "Our DFT code, r²SCAN+rVV10 single point with band energies, 2 runs (12 atoms, 24 k-points): 16 s (bands at 29 k-points) and 34 s (bands at 63 k-points) on 16 vCPUs (Intel Xeon).", "Our DFT code, r²SCAN+rVV10+SOC single point with band energies, 2 runs (12 atoms, 16 k-points): 11 s (bands at 12 k-points) and 39 s (with a search for the band edges over many further k-points) on 16 vCPUs.", "Together these used 39 vCPU-minutes."]}}